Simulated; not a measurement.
{"formula": "LaRuPd2Ga4", "space_group": "R-3m", "property": "optical response and colour of a metal", "method": {"name": "r²SCAN", "program": "dft", "known_error": "In our tests on 21 metals, its reflectance near 633 nm missed the measured one by 4 percentage points in the median, but by 19 to 28 in copper, TiN and AuAl₂, and in an earlier test by 38 in VN."}, "notes": ["The spectrum is that of independent particles, without local fields or spin–orbit coupling. The free electrons' damping isn't calculated, but taken as 0.1 eV. The transitions between bands are smeared by 0.1 eV, and their lifetimes, which would smooth peaks and dips, are left out.", "A reflectance is a flat surface's at normal incidence, and the colour is that of its mirror reflection in daylight. They and ε are means over polarisations. The film is free-standing and has that mean ε, and the sunlight is AM1.5G. The sphere is far smaller than the wavelength, and a value for a range is a mean over photon energy.", "r²SCAN misplaces the f levels of La, so the transitions from or to them are unreliable.", "The lowest plasmon is taken as the first energy at which ε₁ rises through zero with an ε₂ under 2, or under 5 if that zero is sharp. The strongest peak of energy loss can lie far higher. Over 8 eV ε₁ often grazes zero, so the plasmon can be many eV wide, and another zero could have counted. Its energy hasn't been tested against measurement."], "values": {"unscreened_plasma_energy_of_free_electrons_eV": 4.26, "least_unscreened_plasma_energy_over_polarisations_eV": 2.36, "polarisation_of_plasmon_and_onset": "across c", "lowest_plasmon_eV": 14.22, "interband_onset_eV": null, "reflectance_percent": {"450 nm": 47, "550 nm": 50, "633 nm": 49, "650 nm": 49}, "permittivity_at_633_nm": {"ε1": 2.8, "ε2": 17}, "interband_ε2": {"0.5 eV": 13, "0.75 eV": 17, "1 eV": 36, "1.25 eV": 20, "1.5 eV": 17, "2 eV": 17, "3 eV": 11, "5 eV": 9.2}, "colour_CIELAB": {"L*": 76, "a*": -1, "b*": 2, "C*": 2}, "sunlight_absorbed_by_an_opaque_piece_percent": 47, "daylight_through_a_10_nm_film_percent": 27, "width_of_hyperbolic_range_eV": 0.03, "absorption_of_a_small_sphere_in_water_um2_per_um3": {"400 to 700 nm": 17, "700 to 1350 nm": 5.9}, "mean_interband_ε2_from_800_to_2500_nm": 22}, "structure": {"cell": {"a": 4.245, "c": 27.306}, "sites": [["La", "3a", 0, 0, 0], ["Ru", "3b", 0, 0, 0.5], ["Pd", "6c", 0, 0, 0.2325], ["Ga", "6c", 0, 0, 0.135], ["Ga", "6c", 0, 0, 0.4051]], "relaxed_in": "r²SCAN", "starting_structure": "a calculated one from the Alexandria database"}, "ground_state": {"method": "r²SCAN", "program": "dft", "energy_above_hull_meV_per_atom": 77, "magnetic_order": "none"}, "notes_on_the_results": {"notes": ["The free electrons' plasma energy is 4.26 eV (4.9 across c and 2.4 along c). The plasmon is given for light polarised across c, where the crystal conducts best. That polarisation's ε₁ first rises through zero at 0.83 eV, but with an ε₂ of 31 that is too damped to count as a plasmon. The lowest zero that is sharp, or has little loss, is the plasmon at 14.22 eV.", "Up to 8 eV, the mean ε₂ of the transitions between bands has a local peak of 36 at 1.0 eV. For light polarised across c, the ε₂ of the transitions between bands is already over 1 at 0.3 eV, the lowest energy that is looked at, so no onset is given. A clear window, in which it stays under 1 just above the plasmon, is looked for only where the plasmon lies under 5 eV.", "At 633 nm, depending on the polarisation, it reflects 50% across c and 47% along c, a contrast of 3 points.", "The absorption of a small sphere of it in water has no strong, clear peak between 0.5 and 5 eV, but rises to 48 μm² per μm³ by 5 eV. The sphere's plasmon needs ε₁ near −3.5 and a small ε₂.", "From 2.18 eV to 3.93 eV, ε₁ is negative for one polarisation and positive for another, and that is the widest of several such stretches. But to count as hyperbolic it has to be larger in size than ε₂ in both, and no such range is 0.05 eV wide. Within that stretch it comes nearest at 3.11 eV, where ε is −1.8 + 10i across c and 1.7 + 9.6i along c."]}, "run_times": {"this_property": ["r²SCAN single point with independent-particle optics (8 atoms, 400 k-points, 129 bands, k·p interpolation between the k-points): 63 s on 4 vCPUs (AMD EPYC)."]}}